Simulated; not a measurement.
{"formula": "ZrAu2", "space_group": "I4/mmm", "property": "a calculation that gave no result", "of": "relaxed structure and ground state", "method": {"name": "AM05", "program": "VASP 6.6.1", "in_general": "The crystal is relaxed with density functional theory in VASP, a plane-wave PAW code, using AM05, a GGA functional, with spin. DFT starts from a learned potential's guess (PET-MAD or PET-OMat) where that lies near the starting structure, and from the starting structure too where the guess goes far. A few collinear magnetic orders are tried wherever a moment survives, and the relaxation keeps the starting symmetry unless such an order lowers it. All this is at 0 K, for perfectly ordered crystals, without zero-point energy, spin–orbit coupling, a Hubbard U or long-range dispersion forces. VASP gives the energies, forces and stresses, and our own optimiser moves the atoms and the cell, with the stress corrected for the finite cutoff."}, "notes": ["Its times may leave out other runs that it had begun."], "structure": {"relaxed_in": null, "starting_structure": "a calculated one from the Materials Project", "before_relaxation": {"space_group": "I4/mmm", "cell": {"a": 3.57, "c": 8.831}, "sites": [["Zr", "2a", 0, 0, 0], ["Au", "4e", 0, 0, 0.3317]]}}, "notes_on_the_results": {"notes": ["It stopped with an error."]}, "run_times": {"this_calculation": ["VASP, AM05 single point (3 atoms, 75 k-points, spin-polarised, light settings): 16 s on 16 vCPUs (Intel Xeon).", "The learned potential PET-OMat, finite-difference Hessian to precondition DFT's relaxation (3 atoms): 9 s on 4 vCPUs (AMD EPYC).", "VASP, AM05 relaxation, unfinished (3 atoms, 400 k-points): 66 s on 16 vCPUs (AMD EPYC).", "Together these used 22 vCPU-minutes."]}}